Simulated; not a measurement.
{"formula": "SrV2F6", "space_group": "P-31m", "property": "electronic permittivity and Born charges", "method": {"name": "HSE06 perturbation theory, with the ions held, on the structure from r²SCAN+U (U = 1 eV on V), in its magnetic order", "program": "dft", "known_error": "In our tests of HSE06 on 15 magnetic insulators, beside four in which it gave no value or didn't finish, the electronic permittivity was typically 6% from the measured one, and no crystal's mean error was much over 10%, except in two compounds of Eu, whose values were 20 and 51% too high."}, "notes": ["The indices and the reflectance, at normal incidence, hold well below the gap and above the vibrations, and the polarisability is by Clausius and Mossotti's relation. A single permittivity is a mean over directions, and the single index and the reflectance follow from the mean electronic permittivity. The principal indices are listed lowest first, and the birefringence is their spread.", "Tensors have x along a and y in the plane of a and b, and a Born tensor is that of the atom at its site's listed position, with a row for each direction of the field.", "The structure's stability wasn't tested in HSE06.", "The remaining notes are on the crystal's structure and ground state.", "In our tests on five chlorides and bromides, the gap in r²SCAN with a U was up to 1.5 eV too narrow. We have tested no fluoride, whose gap may be several eV too narrow.", "r²SCAN+U can choose the wrong magnetic order, or give one to a crystal that really has none."], "values": {"electronic_permittivity": 2.18, "refractive_index": 1.48, "principal_refractive_indices": [1.452, 1.49, 1.49], "birefringence": 0.039, "reflectance_below_the_gap": 0.037, "electronic_polarisability_Å3_per_formula_unit": 9.0, "electronic_permittivity_tensor": [[2.22, 0, 0], [0, 2.22, 0], [0, 0, 2.11]], "born_charges_e": [{"site": "Sr", "mean": 2.53, "tensor": [[2.4, 0, 0], [0, 2.4, 0], [0, 0, 2.78]]}, {"site": "V", "mean": 1.98, "tensor": [[2.14, 0, 0], [0, 2.14, 0], [0, 0, 1.65]]}, {"site": "F", "mean": -1.08, "tensor": [[-0.98, 0, -0.4], [0, -1.25, 0], [-0.41, 0, -1.02]]}]}, "structure": {"cell": {"a": 5.397, "c": 5.287}, "sites": [["Sr", "1a", 0, 0, 0], ["V", "2d", "1/3", "2/3", 0.5], ["F", "6k", 0.3543, 0, 0.2833]], "relaxed_in": "r²SCAN+U (U = 1 eV on V)", "starting_structure": "a calculated one from the Alexandria database"}, "ground_state": {"method": "r²SCAN+U", "program": "dft", "energy_above_hull_meV_per_atom": 28, "magnetic_order": "antiferromagnetic"}, "run_times": {"this_property": ["HSE06 single point (9 atoms, 4×4×4 k-mesh, spin-polarised): 26 s on 16 vCPUs (AMD EPYC).", "HSE06 DFPT permittivity and Born charges with their ground state (9 atoms, 4×4×4 k-mesh, further k-points of its own for the field's response, spin-polarised): 98 s on 32 vCPUs (AMD EPYC).", "Together these used 59 vCPU-minutes."]}}